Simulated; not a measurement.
{"formula": "Y(TeO3)F", "space_group": "P2_1/m", "property": "refractive index and optical absorption", "method": {"name": "r²SCAN by independent particles, moved to HSE06's gap, without excitons, local fields, phonons or spin–orbit coupling", "program": "dft", "known_error": "In our tests on 54 crystals with direct gaps over 1.2 eV, it missed the refractive index measured below the gap by 3% on average, while Abbe numbers were about a quarter too high, and absorption near the edge was often only half the measured."}, "notes": ["Local fields, which are strong in a molecule or a molecular ion, would lower the index most along its bonds, and can halve the birefringence. If p, d or f levels of Te form a band edge, spin–orbit coupling mixes them, which can brighten a weak or forbidden transition, though not one that parity forbids, and can shrink the spread between polarisations.", "Coordinates of k are in the reciprocal axes of the conventional cell.", "The remaining notes are on the crystal's structure and ground state.", "The gap in r²SCAN is typically 20 to 30% too narrow, by our tests."], "structure": {"cell": {"a": 4.41, "b": 7.089, "c": 6.786, "beta": 93.32}, "sites": [["Y", "2e", 0.0398, 0.25, 0.1215], ["Te", "2e", 0.79, 0.25, 0.6444], ["O", "2e", 0.0749, 0.25, 0.4563], ["O", "4f", 0.0482, 0.5681, 0.1777], ["F", "2e", 0.5379, 0.25, 0.126]], "relaxed_in": "r²SCAN", "starting_structure": "a calculated one, made by putting other elements into a structure from the Materials Project or the Crystallography Open Database and relaxing it with the learned potential PET-OMat"}, "values": {"refractive_index_at_long_wavelengths": 1.76, "electronic_permittivity": 3.11, "refractive_index_at_589_nm": 1.8, "refractive_index_at_589_nm_by_polarisation": {"nearly perpendicular to the bc plane": 1.69, "along b": 1.81, "at 5° from c": 1.88}, "birefringence_at_long_wavelengths": 0.171, "birefringence_at_589_nm": 0.187, "abbe_number": 34, "onset_of_direct_absorption_at_1_per_μm_eV": 4.62, "onset_above_band_gap_eV": 0.08, "onset_of_direct_absorption_at_10_per_μm_eV": 5.47, "direct_absorption_at_589_nm_per_μm": 0, "efficiency_of_an_ideal_solar_cell_0.5_μm_thick_by_direct_absorption_percent": 0.0}, "ground_state": {"method": "r²SCAN", "program": "dft", "energy_above_hull_meV_per_atom": 26, "magnetic_order": "none"}, "notes_on_the_results": {"notes": ["Every transition is moved up by 0.89 eV, which makes the least direct gap 4.61 eV, as in HSE06. The band gap in HSE06 is 4.54 eV, and without phonons nothing is absorbed between the two.", "The transition across r²SCAN's least direct gap, at the zone-boundary point k = (0.5, 0, −0.5), is weak: its Kane energy 2|p|²/m is 0.37 eV, as a mean over polarisations. The first transition at that point whose mean Kane energy is 1 eV or more lies 1.98 eV higher.", "Some polarisation reaches 1 per μm at 4.61 eV, and at 5.09 eV all of them do, a spread of 0.48 eV. The first polarisation lies along b and the last at 7° from a, 90° apart.", "Up to 12 eV, the mean ε₂, smoothed by 0.1 eV, has peaks of 3.9 at 6.7 eV, 4.4 at 9.6 eV and 3.5 at 11.0 eV.", "The onsets share the error of HSE06's gap. In our tests on crystals other than halides to which it gave 4 to 6 eV, HSE06 missed 14 measured band gaps by 0.4 eV on average, nearly always too narrow, and 28 edges of absorption by as much, either way."]}, "run_times": {"this_property": ["HSE06 single point with band energies (12 atoms, 24 k-points, bands at 3 k-points): 10 s on 16 vCPUs (AMD EPYC).", "r²SCAN single point with independent-particle optics (12 atoms, 90 k-points, 45-point k-mesh for the optics, 105 bands, k·p interpolation between the k-points): 60 s on 4 vCPUs (AMD EPYC).", "r²SCAN single point with independent-particle optics (12 atoms, 90 k-points, 1 k-point for the optics, 34 empty bands): 20 s on 4 vCPUs (AMD EPYC).", "Together these used 8.0 vCPU-minutes."]}}